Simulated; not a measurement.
{"formula": "HgCdBr2", "space_group": "R-3m", "property": "effective masses", "method": {"name": "r²SCAN+rVV10 without spin–orbit coupling or phonons, as the bare bands' conductivity masses, averaged over each edge's carriers at 300 K", "program": "The DFT code and BoltzTraP2 26.3.1", "known_error": "In our tests against HSE06 with spin–orbit coupling, r²SCAN's mean masses were 8% off for the electrons of 12 semiconductors and 13% off for the holes of nine, which were mostly too light."}, "notes": ["A carrier's mass is the harmonic mean over directions.", "The distance to the next band is the least at one k-point, among the states within 0.1 eV of the edge.", "Coordinates of k are in the reciprocal axes of the conventional cell.", "The remaining notes are on the crystal's structure and ground state.", "The gap of a halide in r²SCAN+rVV10 is typically 25 to 35% too narrow, by our tests."], "caution": "The crystal's structure or ground state is in some doubt; see the notes after the results.", "structure": {"cell": {"a": 3.922, "c": 27.775}, "sites": [["Hg", "3a", 0, 0, 0], ["Cd", "3b", 0, 0, 0.5], ["Br", "6c", 0, 0, 0.2242]], "relaxed_in": "r²SCAN+rVV10", "starting_structure": "a calculated one from the Alexandria database"}, "values": {"electron_mass_mₑ": 0.28, "electron_masses_by_direction_mₑ": {"in the ab plane": 0.31, "along c": 0.22}, "electron_density_of_states_mass_mₑ": 0.27, "effective_density_of_conduction_states_at_300_K_per_cm3": 3.6e+18, "conduction_bottom_at": "zone-boundary point k = (0, 0, 1.5)", "distance_to_the_next_conduction_band_eV": 2.43, "hole_mass_mₑ": 1.1, "hole_masses_by_direction_mₑ": {"in the ab plane": 0.8, "along c": 3.4}, "hole_density_of_states_mass_mₑ": 3.8, "effective_density_of_valence_states_at_300_K_per_cm3": 1.9e+20, "valence_top_at": "near k = (0.33, 0.3, 0.37)", "distance_to_the_next_valence_band_eV": 2.02}, "ground_state": {"method": "r²SCAN+rVV10", "program": "dft", "energy_above_hull_meV_per_atom": 80, "magnetic_order": "none"}, "notes_on_the_results": {"notes": ["The remaining notes are on the crystal's structure and ground state.", "The crystal's relaxation began in space group C2/m with 4 atoms in the primitive cell, and ended within 0.03 Å of the higher symmetry of space group R-3m.", "The crystal's strongest bonds, judged by their lengths, formed layers before its relaxation, and now form a three-dimensional network."]}, "run_times": {"this_property": ["r²SCAN+rVV10 single point with band energies, 4 runs (4 atoms, 72 k-points): from 7 s (bands at 1 k-point) to 22 s (bands at 292 k-points) on 4 vCPUs (Intel Xeon), summing to 61 s.", "r²SCAN+rVV10 single point with band energies, 2 runs (4 atoms, 72 k-points, bands at 320 k-points): 8 to 9 s each on 16 vCPUs (Intel Xeon).", "BoltzTraP2, band interpolation and Boltzmann transport (4 atoms, 2 bands, 657 irreducible k-points): 10 s on 4 vCPUs (AMD EPYC).", "Together these used 9.3 vCPU-minutes."]}}